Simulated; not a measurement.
{"formula": "Y2Ir5B4", "space_group": "Fmmm", "property": "electric field gradients and quadrupole couplings", "method": {"name": "r²SCAN", "program": "dft", "known_error": "These runs use's own PAW data, which differ from the ground state's."}, "notes": ["The gradients are for atoms at rest. Vzz is the tensor's principal value of largest size. A coupling is the size of eQVzz/h, for the isotope's tabulated quadrupole moment Q (Stone, IAEA, INDC(NDS)-0833, 2021). A site's number counts its element's sites in the structure's order.", "Spin–orbit coupling is left out, which can move the gradients at and beside Ir. In our tests it moved some heavy elements' by next to nothing, and Bi's in Bi₂Se₃ by over half."], "caution": "Some of these results are doubtful; see the notes after them.", "structure": {"cell": {"a": 5.479, "b": 9.722, "c": 11.366}, "sites": [["Y", "8i", 0, 0, 0.3602], ["Ir", "4a", 0, 0, 0], ["Ir", "8e", 0.25, 0.25, 0], ["Ir", "8f", 0.25, 0.25, 0.25], ["B", "16m", 0, 0.1559, 0.1331]], "relaxed_in": "r²SCAN", "starting_structure": "a calculated one, made by putting other elements into a structure from the Materials Project or the Crystallography Open Database and relaxing it with the learned potential PET-OMat"}, "values": {"sites": {"Y": {"Vzz_1e21_V_per_m2": 6.52, "asymmetry": 0.85}, "Ir1": {"Vzz_1e21_V_per_m2": -17.5, "asymmetry": 0.83, "Vzz_axis": "along c", "isotope": "191Ir", "quadrupole_coupling_size_MHz": 346, "highest_NQR_line_MHz": 192}, "Ir2": {"Vzz_1e21_V_per_m2": -9.79, "asymmetry": 0.72, "Vzz_axis": "along a", "isotope": "191Ir", "quadrupole_coupling_size_MHz": 193, "highest_NQR_line_MHz": 105}, "Ir3": {"Vzz_1e21_V_per_m2": 13.1, "asymmetry": 0.8, "Vzz_axis": "along b", "isotope": "191Ir", "quadrupole_coupling_size_MHz": 258, "highest_NQR_line_MHz": 142}, "B": {"Vzz_1e21_V_per_m2": 0.88, "asymmetry": 0.75, "isotope": "11B", "quadrupole_coupling_size_MHz": 0.868, "highest_NQR_line_MHz": 0.472}}}, "ground_state": {"method": "r²SCAN", "program": "dft", "energy_above_hull_meV_per_atom": 0, "magnetic_order": "none"}, "notes_on_the_results": {"notes": ["By Löwdin's projections in the DFT code, Ir1's d orbitals hold 7.85 electrons, and dxy + dx²−y² − (dxz + dyz)/2 − dz² is +0.03, with z along the axis of Vzz; Ir2's d orbitals hold 7.87 electrons, and dxy + dx²−y² − (dxz + dyz)/2 − dz² is +0.05, with z along the axis of Vzz; Ir3's d orbitals hold 7.83 electrons, and dxy + dx²−y² − (dxz + dyz)/2 − dz² is −0.31, with z along the axis of Vzz. These counts move charge from anions to cations, so they compare only between sites with like neighbours, and to about 0.03 electron. A positive imbalance makes Vzz more positive, but uneven p orbitals, which aren't counted, often outweigh it.", "The gradient at Ir1, Ir2 and Ir3 is less sure than the known error says.", "At Y and B, a coarser mesh of k-points may change the gradient by up to a quarter, or by 0.04 × 10²¹ V/m² where it is small.", "Where the asymmetry is near 1, Vzz's sign and axis say little."]}, "run_times": {"this_property": ["r²SCAN single point with electric field gradients (11 atoms, 1,372 k-points): 71 s on 4 vCPUs (Intel Xeon).", "r²SCAN single point with electric field gradients on a coarser k-mesh as a check (11 atoms, 9×9×9 k-mesh): 21 s on 4 vCPUs (Intel Xeon).", "r²SCAN single point (11 atoms, 9×9×9 k-mesh): 10 s on 16 vCPUs (AMD EPYC).", "Together these used 8.8 vCPU-minutes."]}}